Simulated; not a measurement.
{"formula": "Eu2InSbO7", "space_group": "Imma", "property": "band gap", "method": {"name": "HSE06, without phonons or spin–orbit coupling", "program": "dft", "known_error": "We have no test on trivalent europium, whose empty 4f level may set the gap, and in our tests on three chalcogenides of divalent europium, whose gaps start from 4f levels, HSE06 was 1 to 1.5 eV narrower than the measured gap."}, "notes": ["Spin–orbit coupling, which is left out, splits a partly filled f shell, and may change this gap markedly.", "The remaining notes are on the crystal's structure and ground state.", "r²SCAN puts Eu's filled 4f levels too high, which narrows the gap of a compound of divalent Eu or closes it, and its volume can be 5% too small. It also binds trivalent Eu too weakly, by about 0.6 eV for each Eu atom beyond its usual error, in our test against measurement.", "r²SCAN can choose the wrong magnetic order, or give one to a crystal that really has none."], "caution": "The crystal's structure or ground state is in some doubt; see the notes after the results.", "structure": {"cell": {"a": 7.361, "b": 7.543, "c": 10.523}, "sites": [["Eu", "4a", 0, 0, 0], ["Eu", "4c", 0.25, 0.25, 0.25], ["In", "4d", 0.25, 0.25, 0.75], ["Sb", "4b", 0, 0, 0.5], ["O", "4e", 0, 0.25, 0.1292], ["O", "4e", 0, 0.25, 0.4349], ["O", "4e", 0, 0.25, 0.8539], ["O", "16j", 0.1982, 0.0271, 0.6246]], "relaxed_in": "r²SCAN", "starting_structure": "a guess, made by putting other elements into another crystal's structure, and relaxing or resizing it with learned potentials"}, "values": {"band_gap_eV": 2.62, "gap_type": "direct", "valence_top_at": "Γ", "conduction_bottom_at": "Γ", "least_direct_gap_eV": 2.62, "band_gap_with_spin_orbit_eV": null}, "ground_state": {"method": "r²SCAN", "program": "dft", "energy_above_hull_meV_per_atom": 0, "band_gap_eV": 0.28, "band_gap_with_spin_orbit_eV": 0.28, "magnetic_order": "ferromagnetic"}, "notes_on_the_results": {"notes": ["Both edges belong to the majority spin.", "HSE06 with spin–orbit coupling isn't set up here for magnets. The change that the coupling makes in r²SCAN would leave a gap of 2.62 eV, but what it does to this partly filled shell there needn't hold in HSE06.", "The remaining notes are on the crystal's structure and ground state.", "Its Eu has a moment of about 6 μB, which marks it as trivalent, or nearly so. The real trivalent ion has no moment in its ground state, since its orbital moment, which is left out here, cancels its spin. r²SCAN also puts its one empty majority-spin 4f level at or just above the Fermi level, which closes any real gap or makes it far too narrow."]}, "run_times": {"this_property": ["HSE06 single point with band energies (22 atoms, 3×3×3 k-mesh, bands at 5 k-points, spin-polarised): 43 s on 16 vCPUs (AMD EPYC)."]}}